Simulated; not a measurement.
{"material": "amorphous B₅₄Si₄₆ oxide", "nominal_atomic_percent": {"B": 19.78, "O": 63.37, "Si": 16.85}, "how_its_cells_were_made": "The learned potential PET-MAD-S 1.6 cooled 6 melts of about 101 atoms (starting temperature 3800 to 4500 K) at 100 to 120 K/ps, with its pressure corrected to DFT's, to 45% of their starting temperature, and then to 300 K in a few ps. VASP, in r²SCAN+rVV10 without spin, then relaxed each glass's atoms and volume at 0 K. Springs kept the hot anions from pairing. So fast a quench leaves more disorder than a real glass has, and the composition may really crystallise or unmix.", "cell": "Number 6 of 6. One cell's values scatter about the glass's.", "atoms_in_the_cell": {"B": 20, "O": 64, "Si": 17}, "structure": {"method": "A learned potential's quench, last relaxed in r²SCAN+rVV10 by our DFT code.", "cubic_cell_side_angstrom": 11.244, "positions_angstrom": {"B": [[10.25, 5.12, 5.32], [0.14, 0.5, 5.99], [10.48, 1.57, 0.16], [4.3, 11.09, 4.91], [2.72, 0.54, 10.81], [5.07, 0.88, 10.5], [6.46, 0.22, 3.98], [6.6, 8.13, 0.12], [8.78, 10.5, 8.33], [9.77, 3.75, 0.99], [5.89, 9.31, 4.72], [6.72, 2.6, 6.0], [6.72, 2.46, 3.57], [3.85, 9.3, 7.78], [5.03, 7.08, 4.53], [1.81, 0.71, 2.58], [2.89, 2.36, 1.27], [2.89, 9.77, 2.6], [0.59, 10.69, 0.2], [4.14, 4.76, 8.95]], "O": [[6.22, 3.79, 11.18], [1.64, 10.98, 10.62], [3.95, 0.09, 10.44], [9.28, 0.51, 8.44], [2.81, 11.08, 2.17], [10.37, 1.34, 5.62], [0.24, 7.62, 7.58], [3.86, 9.0, 2.06], [4.36, 3.44, 9.06], [3.35, 5.4, 9.85], [8.79, 4.34, 0.25], [4.64, 6.78, 3.27], [6.72, 7.68, 8.46], [0.78, 6.53, 2.72], [5.72, 2.49, 6.91], [10.82, 8.75, 3.64], [9.61, 3.92, 5.21], [10.61, 2.0, 10.1], [3.15, 0.37, 5.39], [6.42, 3.03, 2.38], [9.98, 2.91, 7.71], [5.57, 1.3, 0.46], [3.99, 3.16, 1.42], [5.98, 9.06, 10.55], [6.45, 3.1, 4.74], [4.67, 5.45, 7.9], [11.1, 5.29, 6.39], [7.46, 5.22, 9.38], [2.28, 5.93, 7.08], [7.64, 7.37, 10.88], [9.24, 7.02, 8.75], [0.28, 10.49, 5.43], [9.55, 9.5, 7.75], [6.08, 7.97, 4.71], [3.97, 6.67, 0.76], [9.93, 2.39, 1.09], [5.64, 1.27, 9.32], [2.07, 9.34, 3.6], [6.16, 7.93, 1.39], [10.08, 6.15, 4.41], [8.11, 2.67, 9.58], [10.64, 4.53, 1.68], [1.08, 0.88, 6.92], [5.07, 9.82, 8.15], [3.72, 7.96, 7.72], [0.66, 0.2, 3.12], [1.93, 7.55, 10.6], [7.3, 1.19, 3.58], [4.66, 9.79, 5.17], [1.09, 7.27, 5.18], [0.58, 9.43, 0.79], [3.48, 1.41, 7.77], [7.53, 10.23, 8.78], [7.97, 2.17, 6.31], [6.84, 10.18, 4.27], [4.39, 6.51, 5.57], [10.9, 8.78, 9.81], [1.7, 5.27, 0.63], [2.58, 1.82, 0.05], [10.85, 0.31, 0.53], [2.79, 10.11, 7.53], [10.89, 6.92, 0.44], [2.05, 2.03, 2.33], [5.14, 0.61, 4.15]], "Si": [[0.48, 8.15, 11.04], [0.35, 5.78, 1.37], [10.28, 8.23, 8.43], [7.77, 6.8, 9.36], [0.87, 6.53, 6.59], [5.55, 2.83, 1.05], [9.47, 2.02, 8.96], [9.53, 2.61, 6.18], [6.32, 9.19, 8.95], [2.61, 0.36, 6.94], [7.64, 3.98, 10.41], [2.75, 6.22, 11.07], [0.02, 7.21, 3.97], [3.79, 6.51, 7.05], [4.65, 7.6, 1.88], [0.6, 10.0, 3.93], [4.84, 2.15, 8.21]]}}, "density": {"method": "The volume that VASP's r²SCAN+rVV10 gave after the learned potential's quench.", "known_error": "It was 4% from the measured density (root mean square) in 45 oxide glasses and dense films.", "g_per_cm3": 2.01}, "thermal_conductivity": {"method": "Calculated by the harmonic theory of Allen and Feldman, in r²SCAN+rVV10 without spin, by our plane-wave PAW DFT code. That relaxed the cell's atoms again at its volume, to 0.003 eV/Å, and found its force constants by perturbation theory, at 500 eV and Γ. They were interpolated to 4×4×4 wavevectors, with the long-ranged forces of the Born charges. A mode's diffusivity sums its couplings to the others by the heat flux, and we gave that sum's delta function a Gaussian's standard deviation of 1.8 meV, which is four spacings of the lower half of the modes. The modes have Bose–Einstein statistics, and the structure is frozen at every temperature. Anharmonicity, the long free paths of sound waves, any electrons' heat and a film's interfaces are left out.", "known_error": "It usually reads low, and it failed its check on films. For about 55 bulk oxide glasses at room temperature, it gave a median 0.8 of the measured value, and 0.65 to 1.1 for eight in ten. About a quarter of those were measured as diffusivities, which we multiplied by our own heat capacities. For 19 oxide and nitride films the median was 0.8 too, but that range was 0.5 to 1.6, and it predicted the changes between one laboratory's films no better than assuming none. In–Zn and In–Ga–Zn oxides read 0.45 to 0.75, and no oxide of Hf or Zr could be checked. Other temperatures are nearly unchecked, and the cold values can be much lower still, as Si₃N₄'s was at 100 K.", "cautions": ["Some of these results are doubtful; see the notes after them."], "at_300_k_w_per_m_k": 0.678, "along_x_y_and_z_at_300_k_w_per_m_k": [0.607, 0.705, 0.72], "by_temperature_w_per_m_k": {"100 K": 0.349, "150 K": 0.467, "200 K": 0.555, "250 K": 0.623, "300 K": 0.678, "400 K": 0.759, "500 K": 0.816, "600 K": 0.856}, "notes_on_the_results": {"cautions": ["In this cell, some interpolated modes away from Γ are imaginary, and are left out."]}}, "dielectric_response": {"method": "Perturbation theory in r²SCAN+rVV10 by our DFT code, on a shifted 2×2×2 mesh, with the ions' part from the harmonic modes at Γ. One soft mode can dominate that part in a cell.", "known_error": "These weren't themselves checked against measurements. In 356 oxide cells both constants were a median 2% above those of a method in VASP, whose static constant erred by about 25% against measured oxides. That one was 1.6 to 1.8 times too high for five of nine films with much La or Zr, and only 0.4 to 0.6 of the four highest measured constants, those of Nb₂O₅, SrTa₂O₆, LaLuO₃ and a bismuth borate.", "electronic_dielectric_constant": 2.11, "static_dielectric_constant": 3.43, "mean_born_charges_e": {"B": 2.16, "O": -1.53, "Si": 3.22}}, "run_times": ["r²SCAN+rVV10 relaxation, perturbation theory with a field and Allen–Feldman sums in our DFT code (101 atoms): 417 s on 16 vCPUs (AMD EPYC)."]}